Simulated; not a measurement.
{"formula": "La2ScAl3", "space_group": "R-3m", "property": "relaxed structure and formation energy", "method": {"name": "r²SCAN", "program": "dft", "known_error": "On alloys and other crystals with few anions or none in our tests, it missed measured formation enthalpies by 0.05 eV per atom and volumes by 1.5% on average. Its competing phases and elements may have used one too. Put on one zero, their energies agreed within 0.13 meV per atom in nine of ten, but about one magnetic run in fifty ended in another state."}, "notes": ["A learned potential took the relaxation's first steps, and DFT finished it. No distortion of lower symmetry was looked for, except any that an order of spins or orbitals brings, so the crystal may be unstable against one.", "The hull is built from a list of measured and predicted phases of these elements, in the same method. Most of those were relaxed by a learned potential and then loosely by DFT, which in a few left the potential's cell as it was.", "In our tests the cohesive energies of 22 transition metals missed by 0.4 eV per atom on average, and a compound carries its elements' errors in proportion.", "The states at the Fermi level are averaged over about 0.1 eV.", "The formation energy is relative to double hcp La, hcp Sc (ferromagnetic in r²SCAN, unlike the real metal; the moments lower that metal by about 40 meV per Sc atom) and fcc Al.", "Our list of phases has no other structure of this formula, so none was compared."], "structure": {"cell": {"a": 5.97, "c": 14.214}, "sites": [["La", "6c", 0, 0, 0.3757], ["Sc", "3a", 0, 0, 0], ["Al", "9d", 0.5, 0, 0.5]], "relaxed_in": "r²SCAN", "before_relaxation": {"source": "a calculated one from the Alexandria database", "space_group": "R-3m", "cell": {"a": 5.958, "c": 14.227}, "sites": [["La", "6c", 0, 0, 0.3748], ["Sc", "3a", 0, 0, 0], ["Al", "9d", 0.5, 0, 0.5]]}}, "values": {"formation_energy_eV_per_atom": -0.463, "energy_above_hull_meV_per_atom": 7, "cohesive_energy_eV_per_atom": 4.24, "band_gap_eV": 0.0, "states_at_fermi_level_per_eV_per_atom": 0.47, "unenhanced_sommerfeld_coefficient_mJ_per_K2_per_mol_of_atoms": 1.1, "density_g_per_cm3": 4.58, "volume_Å3_per_atom": 24.37, "magnetic_order": "none", "dimensions_of_bonding": 3, "is_polar": false, "nearest_neighbours_Å": {"Sc–Al": 2.93, "La–Al": 3.43}, "neighbours": {"La": "9 Al (3 at 3.43 and 6 at 3.47 Å), 3 Sc at 3.50 Å and 4 La (1 at 3.53 and 3 at 3.65 Å)", "Sc": "6 Al at 2.93 Å and 6 La at 3.50 Å [icosahedron]", "Al": "2 Sc at 2.93 Å, 4 Al at 2.98 Å and 6 La (2 at 3.43 and 4 at 3.47 Å) [icosahedron]"}, "lowest_mixture_of_other_formulas": [{"formula": "LaAl", "space_group": "Cmcm", "share_of_atoms": 0.667, "formation_energy_eV_per_atom": -0.466, "structure_is_from": "the Materials Project"}, {"formula": "ScAl", "space_group": "Pbam", "share_of_atoms": 0.333, "formation_energy_eV_per_atom": -0.479, "structure_is_from": "OQMD"}], "energy_above_that_mixture_meV_per_atom": 7}, "notes_on_the_results": {"notes": ["The relaxed crystal is itself among the listed phases, one from Alexandria.", "No lower state came from starting with parallel or opposed spins."]}, "run_times": {"relaxation_and_ground_state": ["The learned potential PET-MAD, first guess at the structure, which DFT may not use (6 atoms): 13 s on 4 vCPUs (AMD EPYC).", "r²SCAN single point, 7 runs: from 7 s (6 atoms, 6×6×6 k-mesh, light settings) to 15 s (6 atoms, 676 k-points) on 4 vCPUs (AMD EPYC), summing to 72 s.", "r²SCAN single point, 2 runs (12 atoms, 108 k-points, spin-polarised, light settings): 9 to 10 s each on 16 vCPUs (Intel Xeon).", "r²SCAN relaxation (6 atoms, 7×7×7 k-mesh, 4 steps): 15 s on 4 vCPUs (AMD EPYC).", "r²SCAN single point with band energies (6 atoms, 7×7×7 k-mesh, bands at 162 k-points): 16 s on 4 vCPUs (AMD EPYC).", "Together these used 13 vCPU-minutes."]}}